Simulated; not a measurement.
{"formula": "Y4Ru2Au", "space_group": "R-3m", "property": "electric field gradients and quadrupole couplings", "method": {"name": "r²SCAN", "program": "dft", "known_error": "These runs use's own PAW data, which differ from the ground state's."}, "notes": ["The gradients are for atoms at rest. Vzz is the tensor's principal value of largest size. A coupling is the size of eQVzz/h, for the isotope's tabulated quadrupole moment Q (Stone, IAEA, INDC(NDS)-0833, 2021). A site's number counts its element's sites in the structure's order.", "Spin–orbit coupling is left out, which can move the gradients at and beside Au. In our tests it moved some heavy elements' by next to nothing, and Bi's in Bi₂Se₃ by over half."], "caution": "Some of these results are doubtful; see the notes after them.", "structure": {"cell": {"a": 4.866, "c": 23.533}, "sites": [["Y", "6c", 0, 0, 0.1289], ["Y", "6c", 0, 0, 0.3799], ["Ru", "6c", 0, 0, 0.252], ["Au", "3a", 0, 0, 0]], "relaxed_in": "r²SCAN", "starting_structure": "a calculated one from the Alexandria database"}, "values": {"sites": {"Y1": {"Vzz_1e21_V_per_m2": -4.09, "asymmetry": 0.0}, "Y2": {"Vzz_1e21_V_per_m2": 3.4, "asymmetry": 0.0}, "Ru": {"Vzz_1e21_V_per_m2": 0.42, "asymmetry": 0.0, "isotope": "101Ru", "quadrupole_coupling_size_MHz": 4.7, "highest_NQR_line_MHz": 1.41}, "Au": {"Vzz_1e21_V_per_m2": 0.85, "asymmetry": 0.0, "Vzz_axis": "along c (towards a neighbouring Y)", "isotope": "197Au", "quadrupole_coupling_size_MHz": 11.3, "highest_NQR_line_MHz": 5.64}}}, "ground_state": {"method": "r²SCAN", "program": "dft", "energy_above_hull_meV_per_atom": 69, "magnetic_order": "none"}, "notes_on_the_results": {"notes": ["At Au, a coarser mesh of k-points changes the gradient by 11%.", "By Löwdin's projections in the DFT code, Au's d orbitals hold 9.56 electrons, and dxy + dx²−y² − (dxz + dyz)/2 − dz² is 0.00, with z along the axis of Vzz. These counts move charge from anions to cations, so they compare only between sites with like neighbours, and to about 0.03 electron. A positive imbalance makes Vzz more positive, but uneven p orbitals, which aren't counted, often outweigh it.", "The gradient at Au is less sure than the known error says. Those of linear gold(I) were 11 to 38% too small, and those of square-planar gold(III) up to 1.9 mm/s off, most of all where the measured one is near zero.", "At Y1, Y2 and Ru, a coarser mesh of k-points may change the gradient by up to a quarter, or by 0.04 × 10²¹ V/m² where it is small."]}, "run_times": {"this_property": ["r²SCAN single point with electric field gradients (7 atoms, 2,916 k-points): 66 s on 4 vCPUs (Intel Xeon).", "r²SCAN single point with electric field gradients on a coarser k-mesh as a check (7 atoms, 1,323 k-points): 41 s on 4 vCPUs (Intel Xeon).", "r²SCAN single point (7 atoms, 500 k-points): 18 s on 4 vCPUs (AMD EPYC).", "Together these used 8.3 vCPU-minutes."]}}